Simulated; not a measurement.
{"reaction": "Co(acac)3 + H2O → Co(OH)(acac)2 + Hacac", "what": "Exchange of acac in tris(acetylacetonato)cobalt with H2O, in the gas", "ligands": {"acac": "acetylacetonato", "OH": "hydroxo"}, "about": "Each species is calculated as one uncharged molecule in vacuum, in its lowest form found, whatever its form in a real solid, liquid or vapour. Molecules are chosen to fill series, and some have never been made.", "series": ["Exchange of acac in M(acac)3 with H2O, in the gas", "Exchange of X in CoX3 with H2O, in the gas", "Exchange of acac in Co(acac)3 with a co-reactant, in the gas"], "method": {"program": "The DFT code, in Gaussian basis sets, with all electrons and scalar relativity (X2C).", "structures": "Shapes, conformers and spins were searched with the learned potential OrbMol-v2. The lowest few of each spin were then relaxed in PBE0-D3(BJ), which also gave the harmonic vibrations. That used x2c-TZVPPall on C and H, and the energies' basis on other atoms.", "energies": "Single points on those structures, each with a search for lower electronic states, in x2c-TZVPPall (quadruple zeta from K on) with added diffuse functions, and with no counterpoise correction. Open shells are unrestricted, and so is a singlet where that lowers it. Each species has the spin that is lowest in ωB97M-V, which is the main method. ωB97M(2) is a double hybrid. Its second-order term can fail badly for a partly filled d shell, above all in the first row.", "thermal_terms": "An ideal gas at 1 bar, of rigid rotors with PBE0-D3(BJ)'s unscaled harmonic vibrations. The entropy of modes under about 100 cm⁻¹ is damped by Grimme's formula. Only one conformer counts, so entropies and free energies of floppy molecules are rough. All the methods share these terms, and the spin–orbit shift.", "charges_and_bond_orders": "Intrinsic charges and spin populations come from the DFT code's own form of intrinsic atomic orbitals, and bond orders are Wiberg–Mayer indices in similar orbitals.", "spin_orbit_coupling": "Only degenerate radicals' first-order lowering is counted, from their PBE0 orbitals, or for a free atom from the DFT code's built-in PBE atom."}, "check_against_measurements": "This reaction counts as unchecked, as the check had too few cases like it. On 30 measured exchange enthalpies (nearly all the mean, per ligand, of replacing all of a centre's halides, methyls or hydrides with HF or water), ωB97M-V is off by a mean of 5 kJ/mol (11%), and passes the marks that were set beforehand.", "check_of_the_search": "Of 139 random reactions that were searched again, with 2.5 times the effort and other random starts, 0 of 263 species and 2 of 32 saddles came out over 4 kJ/mol lower. The largest fall in a barrier was 41 kJ/mol (13%). The reaction enthalpies moved by a mean of 0.1 kJ/mol (0.04%). That leaves out 1 whose repeat hadn't ended.", "doubts": ["Some of these results are doubtful; see the notes after them."], "products_less_reactants": {"enthalpy_at_298_K_kJ_per_mol": {"ωB97M-V": 132.7, "PBE0-D3(BJ)": 99.0, "r²SCAN-D4": 130.4, "ωB97M(2)": 162.0}, "agreement": "The 4 values agree on its sign. They span 63 kJ/mol, or 47% of ωB97M-V's.", "its_parts_kJ_per_mol": {"ωB97M-V electronic energy": 135.0, "spin–orbit shift": 0.0, "PBE0-D3(BJ) zero-point energy": 0.8, "heating to 298 K": -3.2}, "PBE0-D3(BJ)_entropy_at_298_K_J_per_mol_K": 94, "ωB97M-V_Gibbs_energy_at_1_bar_kJ_per_mol": {"298 K": 105, "500 K": 84, "700 K": 64}, "D3(BJ)_dispersion's_part_of_PBE0's_value_kJ_per_mol": 15.7}, "barrier": {"path": "One step, in the reactant's spin, in which one molecule of the co-reactant binds to the centre, and passes a hydrogen to the leaving ligand's donor atom. No other mechanism was searched, and one may be faster. No saddle in the product's spin was searched, nor the crossing to it, so the real rate may be higher or lower by powers of ten. Any complex of the two reactants isn't calculated here. Where a Lewis acid meets a base such as NH3 or H2O, the barrier from their complex can be higher by 100 kJ/mol or more.", "search": "It's the lowest found in 32 tries with the learned potential OrbMol-v2, refined in ωB97M-V. Only the potential's own saddle, which lies close by, was followed downhill to both sides.", "check_against_measurements": "This kind of step is unchecked, as the check had no such case. A check on 9 measured activation energies (of β-hydride elimination from alkyls of B, Al and Ga, and of the decay of SiH4, Si2H6 and GeH4) missed its marks, as only 5 gave a saddle in PBE0. With ωB97M-V added for such saddles, 9 of the same cases give one, and ωB97M-V is off by a mean of 10 kJ/mol (6.3%), and most on Si2H6, whose saddle lies under its products. Its changes between like molecules are 83% off, and too few are clear for a verdict.", "notes": ["PBE0-D3(BJ) gave no saddle here that could be followed down to both sides, so for this barrier the structures and vibrations of the saddle and the reactants are ωB97M-V's.", "The saddle is a singlet, and leads to products of that spin or to their complex. Reaching the triplet product needs a change of spin, and a saddle in that spin may lie lower.", "In enthalpy the saddle lies below the separate products, so parting those takes more than this barrier."], "from_the_separate_reactants_to_the_saddle_without_tunnelling": {"enthalpy_at_298_K_kJ_per_mol": {"ωB97M-V": 107.1, "PBE0-D3(BJ)": 108.0, "r²SCAN-D4": 109.1, "ωB97M(2)": 112.9}, "agreement": "The 4 values agree on its sign. They span 6 kJ/mol, or 5% of ωB97M-V's.", "its_parts_kJ_per_mol": {"ωB97M-V electronic energy": 113.5, "spin–orbit shift": 0.0, "ωB97M-V zero-point energy": -0.7, "heating to 298 K": -5.6}, "ωB97M-V_entropy_at_298_K_J_per_mol_K": -149, "ωB97M-V_Gibbs_energy_at_1_bar_kJ_per_mol": {"298 K": 152, "500 K": 181, "700 K": 210}, "D3(BJ)_dispersion's_part_of_PBE0's_value_kJ_per_mol": -18.9}, "saddle_in_ωB97M-V_with_PBE0's_charges_and_orders": {"imaginary_wavenumber_cm⁻¹": 801, "breaking": [{"bond": "O–H", "length_Å": 1.296, "order": 0.36}, {"bond": "Co–O", "length_Å": 2.033, "order": 0.25}], "forming": [{"bond": "O–H", "length_Å": 1.146, "order": 0.47}, {"bond": "Co–O", "length_Å": 1.896, "order": 0.44}], "moving_hydrogen's_intrinsic_charge_e": 0.37, "centre's_intrinsic_charge_e": 1.35, "atoms_Å": "Co 0.000 0.000 0.000; C 2.056 -0.053 3.267; C 1.013 0.867 2.707; O 1.081 1.034 1.377; C 0.108 1.467 3.501; C -0.949 2.401 3.096; C -1.966 2.716 4.175; O -1.035 2.906 1.994; H 3.047 0.273 2.949; H 1.899 -1.062 2.882; H 2.023 -0.079 4.353; H 0.162 1.229 4.555; H -2.682 3.444 3.804; H -1.469 3.109 5.064; H -2.484 1.802 4.469; C -1.418 -2.051 -3.266; C -0.780 -0.945 -2.476; O -0.663 -1.201 -1.234; C -0.371 0.219 -3.112; C 0.288 1.265 -2.452; C 0.753 2.465 -3.224; O 0.548 1.297 -1.220; H -1.505 -1.802 -4.320; H -2.406 -2.256 -2.856; H -0.822 -2.956 -3.154; H -0.535 0.306 -4.174; H 1.832 2.561 -3.106; H 0.505 2.396 -4.279; H 0.297 3.355 -2.794; C -1.562 -2.279 3.097; C -1.501 -1.244 2.011; O -0.411 -1.240 1.352; C -2.573 -0.382 1.815; C -2.592 0.622 0.834; C -3.778 1.531 0.717; O -1.661 0.861 0.020; H -2.537 -2.316 3.575; H -1.318 -3.254 2.678; H -0.804 -2.041 3.845; H -3.440 -0.494 2.447; H -4.611 1.206 1.334; H -4.085 1.591 -0.326; H -3.453 2.526 1.026; O 1.776 -0.665 -0.033; H 1.759 0.258 0.876; H 1.767 -1.545 0.354"}}, "rates": {"method": "Transition-state theory for this one path, with no tunnelling or recrossing, for a free precursor molecule in 100 Pa of the co-reactant. It's capped where the step or its reverse would outrun the collisions of hard spheres 5 Å across. Where the two bind by over about 90 kJ/mol, most of the precursor can be held as their complex, and reacts more slowly than this. No saddle in the product's spin was searched, nor the crossing to it, so the real rate may be higher or lower by powers of ten. It's the forward rate alone, in the high-pressure limit, so a small molecule at a reactor's pressure can be far slower, and a surface far faster. The rates aren't checked against measurements, and an error of 10 kJ/mol changes one 8-fold at 300 °C. The methods share their entropies, whose error can be tenfold too, and isn't in the spread.", "200 °C": {"log10_of_the_rate_per_s": {"ωB97M-V": -9.6, "PBE0-D3(BJ)": -9.7, "r²SCAN-D4": -9.8, "ωB97M(2)": -10.2}, "spread_across_methods_in_powers_of_ten": 0.6, "in_ωB97M-V": {"set_by": "the saddle", "ΔH_kJ_per_mol": 107, "log10_of_the_prefactor_of_exp(−ΔH/RT)_per_s": 2.3}}, "300 °C": {"log10_of_the_rate_per_s": {"ωB97M-V": -7.4, "PBE0-D3(BJ)": -7.5, "r²SCAN-D4": -7.6, "ωB97M(2)": -7.9}, "spread_across_methods_in_powers_of_ten": 0.5, "in_ωB97M-V": {"set_by": "the saddle", "ΔH_kJ_per_mol": 108, "log10_of_the_prefactor_of_exp(−ΔH/RT)_per_s": 2.4}}, "400 °C": {"log10_of_the_rate_per_s": {"ωB97M-V": -5.9, "PBE0-D3(BJ)": -5.9, "r²SCAN-D4": -6.0, "ωB97M(2)": -6.3}, "spread_across_methods_in_powers_of_ten": 0.4, "in_ωB97M-V": {"set_by": "the saddle", "ΔH_kJ_per_mol": 108, "log10_of_the_prefactor_of_exp(−ΔH/RT)_per_s": 2.5}}}, "species": [{"species": "Co(acac)3", "name": "tris(acetylacetonato)cobalt", "formula": "C15H21CoO6", "spin": "singlet", "spins_tried": ["singlet", "triplet", "quintet"], "starts_relaxed": {"by the learned potential": 46, "by DFT, until clearly higher": 6}, "in_PBE0-D3(BJ)": {"bonds_to_the_centre": [{"ligand": "acac", "count": 3, "binds": "by 2 of its 2 possible donor atoms", "distances_Å": {"Co–O": [1.875, 1.875]}, "sum_of_those_bonds'_orders": 0.8, "ligand's_intrinsic_charge_e": -0.45}], "angles_degrees": {"O–Co–O": [88, 89, 96, 174, 175]}, "centre's_charge_e": {"intrinsic": 1.35, "Bader": 1.58}, "dipole_moment_D": 0.04, "highest_filled_level_eV": -6.29, "orbital_gap_eV": 5.3, "zero_point_energy_kJ_per_mol": 899.6, "entropy_at_298_K_J_per_mol_K": 677, "strongest_harmonic_infrared_bands_[cm⁻¹,km/mol]": [[1455, 328], [1474, 161], [1517, 370], [1577, 927], [1658, 1646]], "atoms_Å": "Co 0.000 0.000 0.000; C 3.823 -1.572 0.205; C 2.377 -1.444 -0.168; O 1.794 -0.440 0.324; C 1.793 -2.399 -1.001; C 0.459 -2.361 -1.407; C -0.078 -3.451 -2.284; O -0.381 -1.472 -1.098; H 3.914 -1.583 1.292; H 4.278 -2.470 -0.209; H 4.360 -0.693 -0.156; H 2.408 -3.217 -1.347; H 0.691 -4.162 -2.577; H -0.528 -3.009 -3.174; H -0.871 -3.977 -1.748; C 0.463 3.021 2.791; C 0.153 1.667 2.228; O 0.294 1.573 0.977; C -0.250 0.641 3.082; C -0.546 -0.653 2.653; C -0.986 -1.681 3.652; O -0.486 -1.067 1.463; H -0.151 3.769 2.288; H 0.293 3.070 3.864; H 1.506 3.262 2.577; H -0.337 0.860 4.136; H -0.977 -1.297 4.670; H -0.333 -2.552 3.582; H -1.995 -2.012 3.398; C -3.753 1.440 -0.988; C -2.274 1.207 -1.066; O -1.807 0.477 -0.149; C -1.540 1.784 -2.102; C -0.165 1.617 -2.263; C 0.535 2.294 -3.403; O 0.588 0.930 -1.518; H -4.267 0.479 -1.045; H -4.110 2.090 -1.783; H -3.996 1.879 -0.019; H -2.066 2.395 -2.820; H -0.157 2.825 -4.055; H 1.086 1.550 -3.981; H 1.266 2.998 -3.001"}}, {"species": "H2O", "name": "water", "formula": "H2O", "smiles": "O", "spin": "singlet"}, {"species": "Co(OH)(acac)2", "name": "bis(acetylacetonato)(hydroxo)cobalt", "formula": "C10H15CoO5", "spin": "triplet", "⟨S²⟩_in_ωB97M-V": 2.023, "spins_tried": ["singlet", "triplet", "quintet"], "electronic_energies_of_other_low_spins_over_this_one_kJ_per_mol": {"quintet": {"ωB97M-V": 9.3, "PBE0-D3(BJ)": 0.0, "r²SCAN-D4": 20.6, "ωB97M(2)": 47.8}, "broken-symmetry singlet (a mixture of spins, with ⟨S²⟩ = 0.53 in ωB97M-V)": {"ωB97M-V": 16.0, "PBE0-D3(BJ)": 21.5, "r²SCAN-D4": 1.8, "ωB97M(2)": -0.3}}, "starts_relaxed": {"by the learned potential": 102, "by DFT, until clearly higher": 4}, "in_PBE0-D3(BJ)": {"bonds_to_the_centre": [{"ligand": "OH", "count": 1, "distances_Å": {"Co–O": 1.759}, "bond_order": 0.8, "relaxed_force_constant_N_per_m": 337, "ligand's_intrinsic_charge_e": -0.47}, {"ligand": "acac", "count": 1, "binds": "by 2 of its 2 possible donor atoms", "distances_Å": {"Co–O": [1.864, 1.969]}, "sum_of_those_bonds'_orders": 0.72, "ligand's_intrinsic_charge_e": -0.51}, {"ligand": "acac", "count": 1, "binds": "by 2 of its 2 possible donor atoms", "distances_Å": {"Co–O": [1.885, 1.894]}, "sum_of_those_bonds'_orders": 0.73, "ligand's_intrinsic_charge_e": -0.48}], "angles_degrees": {"O–Co–O": [88, 89, 90, 93, 96, 99, 110, 151, 174]}, "centre's_charge_e": {"intrinsic": 1.47, "Bader": 1.59}, "centre's_intrinsic_spin_population": 1.74, "dipole_moment_D": 3.82, "highest_filled_level_eV": -6.58, "orbital_gap_eV": 4.31, "zero_point_energy_kJ_per_mol": 634.3, "entropy_at_298_K_J_per_mol_K": 592, "strongest_harmonic_infrared_bands_[cm⁻¹,km/mol]": [[1445, 372], [1501, 167], [1577, 734], [1642, 894], [1663, 167]], "atoms_Å": "Co 0.000 0.000 0.000; O 0.974 -0.843 1.197; H 1.321 -1.639 0.783; C -3.988 -1.264 0.608; C -2.714 -0.486 0.745; O -1.800 -0.794 -0.072; C -2.618 0.499 1.731; C -1.502 1.311 1.942; C -1.543 2.353 3.018; O -0.414 1.271 1.298; H -4.358 -1.167 -0.414; H -3.775 -2.322 0.773; H -4.756 -0.937 1.306; H -3.475 0.657 2.369; H -1.314 3.327 2.583; H -2.509 2.393 3.516; H -0.764 2.134 3.751; C 0.922 -2.357 -3.297; C 0.505 -1.146 -2.523; O 0.598 -1.261 -1.268; C 0.074 -0.003 -3.200; C -0.224 1.193 -2.555; C -0.564 2.410 -3.355; O -0.219 1.363 -1.297; H 0.873 -2.197 -4.372; H 0.272 -3.191 -3.024; H 1.938 -2.634 -3.014; H 0.039 -0.030 -4.279; H -1.548 2.771 -3.051; H 0.152 3.200 -3.123; H -0.559 2.218 -4.426"}}, {"species": "Hacac", "name": "acetylacetone (enol)", "formula": "C5H8O2", "smiles": "CC(=O)/C=C(/C)O", "spin": "singlet"}], "notes_on_the_results": {"doubts": ["In ωB97M-V the quintet of Co(OH)(acac)2 is only 9 kJ/mol higher, which is too little to be sure of its spin."]}, "run_times": ["search over shapes, conformers and spins, with the learned potential OrbMol-v2, 4 runs (3 to 43 atoms): 13 to 1,273 s each on 4 vCPUs (AMD EPYC).", "PBE0-D3(BJ) relaxations and vibrations, in the DFT code (43 atoms): 1,507 s on 32 vCPUs (AMD EPYC).", "single points in four functionals, with PBE0's charges and bond orders, in the DFT code, 3 runs (43 to 46 atoms): 537 to 1,344 s each on 32 vCPUs (AMD EPYC).", "PBE0-D3(BJ) relaxations and vibrations, in the DFT code, 2 runs (3 to 15 atoms): 7 to 47 s each on 4 vCPUs (AMD EPYC).", "single points in four functionals, with PBE0's charges and bond orders, in the DFT code, 3 runs (3 to 15 atoms): 9 to 66 s each on 4 vCPUs (AMD EPYC).", "PBE0-D3(BJ) relaxations and vibrations, in the DFT code (31 atoms): 3,968 s on 16 vCPUs (AMD EPYC).", "single points in four functionals, with PBE0's charges and bond orders, in the DFT code, 3 runs (31 atoms): 472 to 764 s each on 16 vCPUs (AMD EPYC).", "search for the saddle point, with the learned potential OrbMol-v2 (46 atoms): 2,594 s on 4 vCPUs (AMD EPYC).", "PBE0-D3(BJ) saddle search and vibrations, in the DFT code (46 atoms): 4,616 s on 32 vCPUs (AMD EPYC).", "ωB97M-V saddle search, relaxations and vibrations, in the DFT code (46 atoms): 210 s on one H200."]}